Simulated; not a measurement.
{"layers_of": "acac", "formula": "C5H7O2", "series": "Only the coverage changes.", "abbreviations": {"acac": "acetylacetonate, C5H7O2"}, "face": "RuAl(100)", "about": "Part of a network of reactions for the thermal atomic layer deposition of RuAl on itself. The slab was cut from the crystal at rev-vdW-DF2's lattice (a = 2.993 Å), and is 8.8 Å thick, with its lowest 57% of atoms held and Al outermost. In rev-vdW-DF2 it had the lowest surface energy of 8 endings of 5 low-index faces that aren't polar, each in its smallest cell, at chemical potentials midway between those of the film's equilibria with its two neighbouring solids. In rev-vdW-DF2's tests of this slab with Cl, CO and an adatom, a finer k-mesh than the energies' moved an energy of adsorption by up to 0.02 eV (0.9%), a wider cell (where the site was the same) by 0.02 eV (0.9%), and more held layers by 0.02 eV (1.2%), where the percentages are of those energies' mean size.", "method": "Plane-wave PAW DFT in our DFT code. rev-vdW-DF2 made the structures and vibrations, from starts that learned potentials proposed, and r²SCAN+rVV10, optB88-vdW and RPBE are single points on those structures. optB88-vdW is close kin to rev-vdW-DF2, so their agreement shows little. RPBE has no dispersion, so it binds large fragments too weakly, to the slab and to each other. A star marks what is adsorbed. Energies are electronic, with no zero-point energy unless they say so. PET-MAD ran with D3 dispersion. The slab is Al72Ru54, with its lowest 72 atoms held, in a cell of 1.61 nm² by 30 Å, with a dipole correction. Its k-mesh is 2×2 shifted for structures and 3×3 for energies, which are extrapolated from a Gaussian smearing of 0.2 eV. Each energy had a search for lower electronic states. rev-vdW-DF2's also tested for a magnet, and the other methods have spin only where it found one. Each layer is the lowest that was found with every copy whole and touching the slab, and with no atom of the slab over about 1.8 Å from its site. It has to repeat with the cell, so an order that doesn't fit is missed. Copies may not come within bonding distance, of about 1.25 single bonds, except by metal, Si or B atoms, or as bare P. Nothing here tests a layer against breaking up, or against a compound of the film. The cell holds only a few copies, and some counts can't pack evenly in it. So where the binding jumps, and by how much, depends on the cell as well as on the ligand. ", "known_errors": ["Against 9 binding energies of H, O and small molecules on Ru, Rh and Ir, derived from measurements, the mean absolute error was 0.33 eV (29% of the mean size) in rev-vdW-DF2, 0.49 (43%) in r²SCAN+rVV10, 0.33 (29%) in optB88-vdW and 0.29 (25%) in RPBE. In rev-vdW-DF2, all of them were too strong. RPBE's error is mostly that of NH₃ and two alkanes, which it binds too weakly or not at all. In rev-vdW-DF2, 7 differences between them of over 0.2 eV (0.61 on average) were 25% off, and 100% had the right sign. So rev-vdW-DF2 missed our pass mark (0.2 eV and 25%, with differences under 50% off and 85% right in sign). Trends between faces are barely tested. No measured case had a halogen, a precursor or a large ligand, or was on Mo or a compound.", "Against the 7 densest layers seen in vacuum on Ru and Rh, the mean absolute error was 0.10 of a layer (17% of the mean size) in rev-vdW-DF2, 0.14 (23%) in r²SCAN+rVV10, 0.10 (17%) in optB88-vdW and 0.08 (14%) in RPBE. Ours end where one more molecule binds by under 30 kT, partly at assumed temperatures, and Cl's and Br's were 56% and 31% too dense in rev-vdW-DF2, though slow sticking may limit the measured ones. Against 2 measured falls of binding with coverage on Ru, the mean absolute error was 0.18 eV (41% of the mean size) in rev-vdW-DF2, 0.15 (34%) in r²SCAN+rVV10, 0.18 (40%) in optB88-vdW and 0.07 (16%) in RPBE. So rev-vdW-DF2 met our pass mark (20% in the layers, and 0.2 eV and 50% in the falls). No measured case was of a large ligand, or on Mo or a compound.", "For 42 random fragments and faces, a search twice as long from another seed differed by 0.010 eV a copy on average over 216 counts (4% of their mean change with coverage), and 0.24 at worst, where no atom of the slab had moved by over 0.8 Å. Where one had, it was 0.037 eV a copy on average over 69 counts (11% of their mean change with coverage), and 0.23 at worst.", "In 54 random cases with no spin in the narrower cells, VASP's r²SCAN+rVV10 gave the changes in a copy's mean energy with coverage within 0.011 eV of this program's on average (2.4% of their mean size), and 0.05 eV at worst."], "search": "At each count the learned potential PET-MAD began 48 to 112 relaxations, of ordered and random arrangements and of changes to the lowest. Another learned potential also ranked the lowest, with short anneals. DFT relaxed up to 5 of each count, and a lower one may exist.", "reaction": "5 CH4(g) + 2 H2O(g) → acac* + 8.5 H2(g)", "how_to_read": "A further copy's energy is the mean for those added since the row before. Structures have z from the clean slab's highest atom, and leave out H. Distances between copies leave out H.", "clean_face_in_rev-vdW-DF2": {"sides_Å": [[12.7, 0.0], [0.0, 12.7]], "repeats_of_its_smallest_cell": 18, "work_function_eV": 3.39, "highest_atoms_Å": "Ru 10.58 8.46 -1.25; Ru 6.35 8.46 -1.25; Ru 8.46 6.35 -1.25; Ru 10.58 4.23 -1.25; Ru 2.12 8.46 -1.25; Ru 4.23 6.35 -1.25; Ru 6.35 4.23 -1.25; Ru 8.46 2.12 -1.25; Ru 10.58 0.00 -1.25; Ru 0.00 6.35 -1.24; Ru 2.12 4.23 -1.25; Ru 4.23 2.12 -1.25; Ru 6.35 0.00 -1.25; Ru 8.46 10.58 -1.25; Ru 0.00 2.12 -1.24; Ru 2.12 0.00 -1.25; Ru 4.23 10.58 -1.25; Ru 0.00 10.58 -1.24; Al 10.58 10.58 0.00; Al 6.35 10.58 0.00; Al 8.47 8.46 0.00; Al 10.58 6.35 0.00; Al 2.12 10.58 0.00; Al 4.23 8.46 0.00; Al 6.35 6.35 0.00; Al 8.46 4.23 0.00; Al 10.58 2.12 0.00; Al 0.00 8.46 0.00; Al 2.12 6.35 0.00; Al 4.23 4.23 0.00; Al 6.35 2.12 0.00; Al 8.46 0.00 0.00; Al 0.00 4.23 0.00; Al 2.12 2.12 0.00; Al 4.23 0.00 0.00; Al 0.00 0.00 0.00"}, "layers": [{"copies": 1, "per_nm²": 0.6, "each_further_copy_eV": {"rev-vdW-DF2": 2.82, "r²SCAN+rVV10": 3.67, "optB88-vdW": 2.5, "RPBE": 4.81, "range": "2.31 eV, 67% of their mean size (1.17 eV without RPBE)", "signs": "agree"}, "in_rev-vdW-DF2": {"copies_by_their_bonds": {"C to 1 Al; O to 1 Al (×2)": 1}, "bonds_to_the_slab_Å": {"C–Al": "2.10", "O–Al": "1.77 to 1.80"}, "mean_bader_charge_e": -2.34, "work_function_eV": 3.8, "largest_move_of_a_slab_atom_Å": 0.21, "structure_Å": "C 4.17 -0.64 3.13; C 5.20 -0.35 2.04; O 6.02 -1.51 1.86; C 5.98 0.89 2.38; C 7.34 1.12 2.43; C 7.88 2.32 3.17; O 8.29 0.32 1.95"}}, {"copies": 2, "per_nm²": 1.2, "each_further_copy_eV": {"rev-vdW-DF2": 2.91, "r²SCAN+rVV10": 3.34, "optB88-vdW": 2.57, "RPBE": 4.49, "range": "1.92 eV, 58% of their mean size (0.77 eV without RPBE)", "signs": "agree"}, "mean_of_all_copies_eV": {"rev-vdW-DF2": 2.86, "r²SCAN+rVV10": 3.5, "optB88-vdW": 2.54, "RPBE": 4.65}, "in_rev-vdW-DF2": {"copies_by_their_bonds": {"O to 1 Al (×2)": 2}, "bonds_to_the_slab_Å": {"O–Al": "1.82 to 1.84"}, "to_the_nearest_other_copy_Å": "2.95", "mean_bader_charge_e": -1.14, "work_function_eV": 2.9, "largest_move_of_a_slab_atom_Å": 0.18, "structure_Å": "C 3.88 2.50 3.58; C 2.63 3.00 2.91; O 2.14 2.22 2.00; C 2.04 4.20 3.33; C 0.81 4.74 2.94; C 0.26 5.96 3.63; O 0.04 4.24 2.02; C 3.36 10.38 3.96; C 2.25 11.03 3.17; O 2.07 10.53 2.00; C 1.52 12.08 3.73; C 0.45 12.79 3.16; C -0.27 13.85 3.95; O -0.02 12.58 1.98"}}, {"copies": 3, "per_nm²": 1.9, "each_further_copy_eV": {"rev-vdW-DF2": 2.8, "r²SCAN+rVV10": 3.44, "optB88-vdW": 2.43, "RPBE": 4.6, "range": "2.17 eV, 65% of their mean size (1.01 eV without RPBE)", "signs": "agree"}, "mean_of_all_copies_eV": {"rev-vdW-DF2": 2.84, "r²SCAN+rVV10": 3.48, "optB88-vdW": 2.5, "RPBE": 4.63}, "in_rev-vdW-DF2": {"copies_by_their_bonds": {"O to 1 Al (×2)": 3}, "bonds_to_the_slab_Å": {"O–Al": "1.82 to 1.84"}, "to_the_nearest_other_copy_Å": "3.02 to 3.76", "mean_bader_charge_e": -1.16, "work_function_eV": 2.74, "largest_move_of_a_slab_atom_Å": 0.18, "structure_Å": "C 0.63 6.22 3.74; C 1.85 5.68 3.05; O 2.21 6.31 1.99; C 2.52 4.56 3.58; C 3.68 3.94 3.10; C 4.33 2.83 3.88; O 4.29 4.24 2.00; C 11.65 10.20 3.97; C 10.62 10.95 3.18; O 10.45 10.54 1.97; C 9.87 11.98 3.78; C 8.84 12.75 3.21; C 8.14 13.79 4.04; O 8.42 12.66 2.00; C 3.78 10.84 3.62; C 2.53 11.37 2.97; O 2.05 10.65 2.01; C 1.93 12.55 3.45; C 0.73 13.15 3.01; C 0.17 14.33 3.75; O 0.03 12.76 2.00"}}, {"copies": 4, "per_nm²": 2.5, "each_further_copy_eV": {"rev-vdW-DF2": 2.38, "r²SCAN+rVV10": 3.18, "optB88-vdW": 1.98, "RPBE": 4.74, "range": "2.76 eV, 90% of their mean size (1.20 eV without RPBE)", "signs": "agree"}, "mean_of_all_copies_eV": {"rev-vdW-DF2": 2.73, "r²SCAN+rVV10": 3.41, "optB88-vdW": 2.37, "RPBE": 4.66}, "in_rev-vdW-DF2": {"copies_by_their_bonds": {"O to 1 Al (×2)": 3, "C to 1 Al; O to 1 Al (×2)": 1}, "bonds_to_the_slab_Å": {"C–Al": "2.13", "O–Al": "1.79 to 1.85"}, "to_the_nearest_other_copy_Å": "2.88 to 3.49", "mean_bader_charge_e": -1.4, "work_function_eV": 2.97, "largest_move_of_a_slab_atom_Å": 0.18, "structure_Å": "C 1.33 6.47 3.09; C 1.68 5.40 2.06; O 0.53 4.55 1.87; C 2.92 4.68 2.41; C 3.25 3.33 2.38; C 4.49 2.84 3.09; O 2.46 2.35 1.91; C 3.61 10.63 3.74; C 2.41 11.24 3.06; O 2.00 10.60 2.01; C 1.82 12.38 3.58; C 0.70 13.09 3.08; C 0.16 14.27 3.82; O 0.08 12.77 2.00; C 8.09 13.75 4.02; C 8.81 12.72 3.20; O 8.42 12.63 1.98; C 9.81 11.93 3.79; C 10.56 10.89 3.19; C 11.54 10.10 4.00; O 10.44 10.53 1.97; C 6.60 8.02 3.64; C 7.13 6.78 2.97; O 6.39 6.31 2.02; C 8.34 6.22 3.40; C 8.96 5.03 2.97; C 10.22 4.56 3.63; O 8.50 4.28 2.02"}}, {"copies": 5, "per_nm²": 3.1, "each_further_copy_eV": {"rev-vdW-DF2": 3.24, "r²SCAN+rVV10": 3.82, "optB88-vdW": 2.79, "RPBE": 5.84, "range": "3.05 eV, 78% of their mean size (1.03 eV without RPBE)", "signs": "agree"}, "mean_of_all_copies_eV": {"rev-vdW-DF2": 2.83, "r²SCAN+rVV10": 3.49, "optB88-vdW": 2.46, "RPBE": 4.89}, "in_rev-vdW-DF2": {"copies_by_their_bonds": {"O to 1 Al (×2)": 4, "C to 1 Al; O to 1 Al (×2)": 1}, "bonds_to_the_slab_Å": {"C–Al": "2.10", "O–Al": "1.79 to 1.84"}, "to_the_nearest_other_copy_Å": "2.79 to 3.13", "mean_bader_charge_e": -1.36, "work_function_eV": 2.82, "largest_move_of_a_slab_atom_Å": 0.22, "structure_Å": "C 3.15 10.22 4.13; C 2.06 10.77 3.24; O 2.30 10.65 1.98; C 0.94 11.40 3.81; C 0.02 12.26 3.18; C -1.06 12.93 3.99; O 0.08 12.59 1.95; C -0.66 4.53 4.18; C 0.29 3.80 3.25; O 0.08 3.93 1.99; C 1.29 3.00 3.83; C 2.22 2.17 3.21; C 3.21 1.39 4.04; O 2.32 1.96 1.94; C 1.33 7.29 3.98; C 2.27 6.41 3.20; O 2.07 6.42 1.93; C 3.27 5.67 3.84; C 4.18 4.74 3.29; C 5.15 4.10 4.26; O 4.28 4.40 2.06; C 10.43 9.02 3.84; C 9.87 10.18 3.07; O 10.49 10.49 1.99; C 8.74 10.88 3.56; C 8.15 12.03 3.04; C 6.94 12.63 3.71; O 8.57 12.68 2.00; C 8.94 4.10 3.04; C 8.76 5.21 1.99; O 9.96 6.00 1.89; C 7.55 6.01 2.32; C 7.35 7.38 2.38; C 6.16 7.96 3.10; O 8.18 8.30 1.90"}}, {"copies": 6, "per_nm²": 3.7, "each_further_copy_eV": {"rev-vdW-DF2": 4.8, "r²SCAN+rVV10": 5.24, "optB88-vdW": 4.42, "RPBE": 7.9, "range": "3.48 eV, 62% of their mean size (0.82 eV without RPBE)", "signs": "agree"}, "mean_of_all_copies_eV": {"rev-vdW-DF2": 3.16, "r²SCAN+rVV10": 3.78, "optB88-vdW": 2.78, "RPBE": 5.4}, "in_rev-vdW-DF2": {"copies_by_their_bonds": {"O to 1 Al (×2)": 6}, "bonds_to_the_slab_Å": {"O–Al": "1.82 to 1.94"}, "to_the_nearest_other_copy_Å": "2.99 to 3.12", "mean_bader_charge_e": -1.15, "work_function_eV": 2.38, "largest_move_of_a_slab_atom_Å": 0.28, "structure_Å": "C 2.08 6.60 4.52; C 2.78 5.97 3.34; O 2.29 6.14 2.16; C 3.91 5.23 3.73; C 4.65 4.25 3.07; C 5.65 3.44 3.84; O 4.46 3.88 1.85; C 1.35 9.34 3.41; C 1.15 10.74 2.97; O 1.66 11.11 1.85; C 0.32 11.60 3.71; C -0.37 12.70 3.19; C -1.28 13.48 4.10; O -0.35 13.09 1.97; C 7.63 8.03 2.97; C 7.47 6.56 2.80; O 6.69 6.09 1.89; C 8.24 5.69 3.59; C 8.64 4.40 3.21; C 9.32 3.52 4.21; O 8.54 3.90 2.02; C 7.31 12.88 3.93; C 8.34 12.16 3.10; O 8.63 12.70 1.97; C 8.95 11.03 3.64; C 10.01 10.26 3.14; C 10.57 9.16 3.99; O 10.58 10.40 1.99; C 2.39 1.92 3.96; C 1.53 2.80 3.13; O 1.60 2.68 1.86; C 0.67 3.72 3.76; C -0.22 4.59 3.12; C -0.95 5.65 3.89; O -0.48 4.60 1.86; C 4.87 8.83 4.37; C 4.63 9.24 2.94; O 4.44 8.28 2.08; C 4.62 10.54 2.45; C 4.42 11.81 2.97; C 4.21 12.07 4.44; O 4.31 12.80 2.13"}}, {"copies": 7, "per_nm²": 4.3, "each_further_copy_eV": {"rev-vdW-DF2": 6.31, "r²SCAN+rVV10": 6.78, "optB88-vdW": 6.01, "RPBE": 9.89, "range": "3.88 eV, 54% of their mean size (0.77 eV without RPBE)", "signs": "agree"}, "mean_of_all_copies_eV": {"rev-vdW-DF2": 3.61, "r²SCAN+rVV10": 4.21, "optB88-vdW": 3.24, "RPBE": 6.04}, "in_rev-vdW-DF2": {"copies_by_their_bonds": {"O to 1 Al (×2)": 5, "C to 1 Al; O to 1 Al (×2)": 2}, "bonds_to_the_slab_Å": {"C–Al": "2.09 to 2.52", "O–Al": "1.78 to 1.99"}, "to_the_nearest_other_copy_Å": "2.67 to 2.98", "mean_bader_charge_e": -1.17, "work_function_eV": 2.27, "largest_move_of_a_slab_atom_Å": 0.23, "structure_Å": "C 1.41 5.49 4.09; C 2.28 6.32 3.19; O 2.05 6.21 1.93; C 3.21 7.16 3.79; C 4.04 8.15 3.24; C 4.73 9.04 4.22; O 4.19 8.42 1.99; C 12.06 2.75 3.96; C 11.73 3.42 2.67; O 12.69 3.93 1.99; C 10.45 3.47 2.12; C 9.17 3.57 2.68; C 8.76 3.12 4.04; O 8.25 4.09 1.95; C 6.09 11.80 3.95; C 5.55 11.49 2.60; O 6.18 10.64 1.91; C 4.37 12.27 2.14; C 3.17 11.56 2.65; C 2.71 11.96 4.02; O 2.47 10.74 1.98; C 2.69 2.60 4.48; C 2.95 2.55 3.00; O 2.01 2.20 2.19; C 4.22 2.78 2.46; C 5.46 2.45 3.00; C 5.66 2.27 4.49; O 6.41 2.14 2.18; C 9.99 5.91 4.32; C 10.72 6.72 3.27; O 10.57 6.40 2.03; C 11.57 7.70 3.79; C 12.52 8.50 3.16; C 13.38 9.38 4.00; O 12.74 8.55 1.90; C 9.12 0.01 4.51; C 9.34 -0.05 3.01; O 8.34 0.02 2.18; C 10.61 -0.14 2.47; C 11.88 -0.25 3.01; C 12.10 -0.48 4.49; O 12.88 -0.19 2.19; C 5.97 5.45 4.01; C 6.59 6.52 3.16; O 6.37 6.40 1.90; C 7.40 7.50 3.75; C 8.21 8.44 3.13; C 8.86 9.52 3.93; O 8.46 8.50 1.87"}}, {"copies": 8, "per_nm²": 5.0, "each_further_copy_eV": {"rev-vdW-DF2": 5.63, "r²SCAN+rVV10": 6.35, "optB88-vdW": 5.29, "RPBE": 7.56, "range": "2.27 eV, 37% of their mean size (1.06 eV without RPBE)", "signs": "agree"}, "mean_of_all_copies_eV": {"rev-vdW-DF2": 3.86, "r²SCAN+rVV10": 4.48, "optB88-vdW": 3.5, "RPBE": 6.23}, "in_rev-vdW-DF2": {"copies_by_their_bonds": {"O to 1 Al": 3, "O to 1 Al (×2)": 3, "C to 1 Al; O to 1 Al (×2)": 2}, "bonds_to_the_slab_Å": {"C–Al": "2.07", "O–Al": "1.79 to 1.98"}, "to_the_nearest_other_copy_Å": "2.75 to 2.96", "mean_bader_charge_e": -1.03, "work_function_eV": 3.81, "largest_move_of_a_slab_atom_Å": 0.25, "structure_Å": "C 5.90 5.18 4.14; C 5.54 5.24 2.69; O 6.04 6.14 1.97; C 4.60 4.20 2.15; C 5.11 2.90 2.66; C 4.72 2.41 4.00; O 5.93 2.20 1.99; C 1.14 10.84 6.43; C 0.11 11.12 5.35; O -1.03 11.45 5.75; C 0.39 11.08 3.93; C 1.53 10.69 3.26; C 2.69 10.06 3.94; O 1.63 10.86 1.97; C 3.19 6.66 4.13; C 2.06 6.98 3.21; O 2.20 6.63 1.98; C 0.97 7.64 3.77; C -0.11 8.25 3.15; C -1.29 8.60 3.98; O -0.24 8.45 1.89; C 5.41 12.02 4.14; C 5.23 11.69 2.69; O 4.41 12.37 2.01; C 6.08 10.59 2.15; C 5.43 9.34 2.60; C 5.73 8.82 3.97; O 4.59 8.66 1.92; C 8.57 12.53 6.35; C 8.08 13.68 5.51; O 7.56 14.67 6.08; C 8.11 13.67 4.07; C 8.58 12.75 3.15; C 9.48 11.59 3.38; O 8.20 12.92 1.90; C 8.59 7.84 4.56; C 8.61 7.53 3.07; O 8.47 8.52 2.22; C 8.73 6.25 2.55; C 8.68 4.93 3.01; C 8.86 4.46 4.42; O 8.48 4.03 2.09; C 14.47 1.11 4.25; C 14.10 1.45 2.84; O 15.05 1.79 2.02; C 12.81 1.43 2.32; C 11.55 1.67 2.88; C 11.27 1.68 4.35; O 10.58 1.98 2.08; C -1.04 5.21 3.15; C 0.27 4.53 3.06; O 0.60 4.21 1.83; C 1.15 4.23 4.07; C 1.14 4.41 5.49; C -0.06 4.94 6.26; O 2.17 4.12 6.13"}}, {"copies": 9, "per_nm²": 5.6, "each_further_copy_eV": {"rev-vdW-DF2": 9.54, "r²SCAN+rVV10": 10.24, "optB88-vdW": 9.37, "RPBE": 13.49, "range": "4.12 eV, 39% of their mean size (0.87 eV without RPBE)", "signs": "agree"}, "mean_of_all_copies_eV": {"rev-vdW-DF2": 4.49, "r²SCAN+rVV10": 5.12, "optB88-vdW": 4.15, "RPBE": 7.04}, "in_rev-vdW-DF2": {"copies_by_their_bonds": {"O to 1 Al": 4, "O to 1 Al (×2)": 3, "C to 1 Al; O to 1 Al (×2)": 2}, "bonds_to_the_slab_Å": {"C–Al": "2.09 to 2.50", "O–Al": "1.79 to 1.98"}, "to_the_nearest_other_copy_Å": "2.64 to 2.85", "mean_bader_charge_e": -0.98, "work_function_eV": 4.27, "largest_move_of_a_slab_atom_Å": 0.34, "structure_Å": "C 2.61 10.78 4.34; C 2.92 10.93 2.89; O 2.05 10.52 2.03; C 4.15 11.34 2.36; C 5.44 11.52 2.84; C 5.78 11.83 4.27; O 6.40 11.37 1.99; C 11.16 1.79 4.07; C 11.30 2.29 2.67; O 10.42 1.87 1.83; C 12.40 2.95 2.12; C 13.62 3.27 2.70; C 13.66 4.03 3.98; O 14.68 2.98 2.00; C 7.09 6.22 4.47; C 7.37 6.29 3.00; O 6.40 6.16 2.12; C 8.65 6.43 2.52; C 9.95 6.37 3.01; C 10.39 6.54 4.43; O 10.88 6.21 2.11; C 8.11 0.82 3.27; C 8.95 -0.36 3.04; O 9.15 -0.68 1.77; C 9.53 -1.11 4.02; C 9.63 -1.01 5.46; C 8.98 0.06 6.32; O 10.30 -1.88 6.06; C 3.65 5.37 4.13; C 3.47 5.09 2.68; O 2.68 5.83 2.03; C 4.39 4.14 2.02; C 4.74 2.85 2.48; C 4.17 2.19 3.67; O 5.63 2.14 1.86; C 11.50 9.00 3.10; C 12.80 8.27 3.03; O 13.19 8.02 1.80; C 13.65 7.87 4.03; C 13.68 7.95 5.47; C 12.56 8.49 6.33; O 14.71 7.54 6.05; C 4.67 8.41 4.47; C 5.01 8.51 3.02; O 4.07 8.30 2.14; C 6.27 8.76 2.51; C 7.56 9.00 2.97; C 7.91 9.21 4.40; O 8.50 9.08 2.07; C -0.27 -1.01 3.39; C 0.63 0.10 3.11; O 0.72 0.38 1.81; C 1.37 0.80 4.01; C 1.44 0.82 5.46; C 0.51 0.04 6.37; O 2.31 1.54 6.00; C 6.98 3.42 4.08; C 8.29 3.72 3.45; O 8.30 3.77 2.13; C 9.42 3.93 4.21; C 9.67 3.89 5.65; C 8.63 3.72 6.74; O 10.85 4.02 6.03"}}], "denser_layers": "The search stopped once further copies bound over 3.5 eV more weakly than a lone one on PET-MAD. Beyond 8 in the cell further copies bind over 3.5 eV more weakly than a lone one in rev-vdW-DF2, so those rows are forced packings. A real layer may saturate well before that.", "unevenness": "In rev-vdW-DF2 these counts lie above patches of a thinner and a denser layer: 2 (0.27 eV a cell), 3 (0.34 eV a cell), 7 (0.34 eV a cell). Either the copies gather into islands, or the cell or the search missed a lower arrangement.", "whether_the_methods_agree_on_further_copies": {"margin_eV": 0.05, "on_each_member's_sign": {"agree": 9, "disagree": 0}, "on_each_pair's_order": {"agree": 30, "disagree": 5, "too_close_to_tell": 1}}, "run_times": ["a search for a fragment's layers with the learned potential PET-MAD (266 atoms): 10,473 s on 16 vCPUs (AMD EPYC).", "anneals by molecular dynamics, and relaxations with a learned potential, and not DFT, 9 runs (140 to 252 atoms): 111 to 150 s each on one shared H100.", "relaxations with a learned potential, and not DFT, 9 runs (140 to 252 atoms): 2 to 6 s each on one shared H100.", "rev-vdW-DF2 relaxation of a slab in our DFT code, 39 runs (126 to 252 atoms): 84 to 1,521 s each on 16 vCPUs (AMD EPYC).", "rev-vdW-DF2 single point on a slab in our DFT code, with a search for lower electronic states, 7 runs (126 to 196 atoms): 59 to 1,058 s each on 16 vCPUs (AMD EPYC).", "r²SCAN+rVV10 single point on a slab in our DFT code, with a search for lower electronic states, 6 runs (126 to 196 atoms): 273 to 503 s each on 16 vCPUs (AMD EPYC).", "optB88-vdW single point on a slab in our DFT code, with a search for lower electronic states, 6 runs (126 to 196 atoms): 100 to 182 s each on 16 vCPUs (AMD EPYC).", "RPBE single point on a slab in our DFT code, with a search for lower electronic states, 6 runs (126 to 196 atoms): 68 to 167 s each on 16 vCPUs (AMD EPYC).", "rev-vdW-DF2 single point on a slab in our DFT code, with a search for lower electronic states, 4 runs (210 to 252 atoms): 359 to 514 s each on 32 vCPUs (AMD EPYC).", "r²SCAN+rVV10 single point on a slab in our DFT code, with a search for lower electronic states, 4 runs (210 to 252 atoms): 232 to 290 s each on 32 vCPUs (AMD EPYC).", "optB88-vdW single point on a slab in our DFT code, with a search for lower electronic states, 4 runs (210 to 252 atoms): 86 to 116 s each on 32 vCPUs (AMD EPYC).", "RPBE single point on a slab in our DFT code, with a search for lower electronic states, 4 runs (210 to 252 atoms): 75 to 105 s each on 32 vCPUs (AMD EPYC)."]}